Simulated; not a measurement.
{"material": "amorphous Zr₀.₈Zn₀.₂O₁.₈ on GaN", "family": "amorphous insulators on GaN and silicon carbide", "design": {"channel": "GaN", "host": "Zr", "guest": "Zn", "share": 0.2, "nitrogen": 0}, "what": "one periodic stack of amorphous Zr₀.₈Zn₀.₂O₁.₈ and GaN(0001), with two interfaces", "formula": "Ga120Zn8Zr32H18N120O81", "method": "Quenched from the melt with the learned potential PET-MAD, and partly relaxed in r²SCAN with the channel's inner planes held. The barriers use this stack's line-up, HSE06 edges for the channel, and dielectric-dependent PBE0 edges for the vibrating glass. The channel is two mirrored halves, whose backs are capped with hydrogen and face each other across a gap.", "check_against_measurements": {"summary": "Barriers for holes were compared with 18 photoemission values from three groups, mostly of simple oxides on GaN. A change of insulator within one group's values was 0.63 eV off, against 1.03 eV for predicting no change, but among the metal oxides alone it was hardly better than predicting no change. Barriers for electrons failed the same check (1.6 eV off, no better than no change), and oxynitrides, the interface's own dipole and the other properties are unchecked.", "properties": {"barrier for holes": {"bar": "missed, with an error in a change of 0.63 eV, where 0.5 was allowed and predicting no change gives 1.03", "least_change_taken_as_resolved": "0.65 eV"}}, "failed": {"barrier for electrons": "an error in a change of 1.63 eV, against a bar of 0.50 and 1.60 for predicting no change"}}, "known_limit": "Against 12 measured cases on GaN and SiC, ten of this method's conduction edges were within about 0.8 eV, as often high as low. MgO's was about 3 eV too low, and that of an oxide of Al and Ti 1.5 eV too high. So a change in the barrier for electrons between insulators was no better than predicting none.", "caveats": ["By our own rule, a cell is partly crystallised if its cations' strongest Bragg peak is over half a perfect crystal's. Glassy ones have 0.15 to 0.4 of it, and some lie between.", "The hybrid's gaps of these glasses can miss those of real films by about 2 eV either way. Silica's is 9.9 eV against a measured 8.9 (Afanas'ev and Stesmans, 2000), and MgO's barriers on GaN are 2.3 eV for holes and 0.1 for electrons, against a measured 1.2 and 2.8 (Supardan and colleagues, 2019)."], "against_photoemission": "This very pair wasn't compared. In the check's ZrO₂ on GaN, the insulator's conduction edge over the channel's valence edge is 0.32 eV below one group's measured value, and the barrier for holes is 0.75 eV above one group's measured value. This design may miss by another amount.", "quench_ps": 13.8, "partly_crystallised": false, "strongest_bragg_peak_of_the_cations": 0.212, "barriers_ev": {"electrons": 1.73, "holes": 0.534}, "r2scan_gap_at_one_k_point_ev": 2.344, "largest_force_left_ev_angstrom": 0.248, "structure_from_learned_potential": {"lattice_angstrom": [[9.567, 5.524, 0.0], [-9.567, 5.524, 0.0], [0.0, 0.0, 46.8]], "sites_fractional": [["Ga", 0.0046, 0.5045, 0.5993], ["Ga", 0.1709, 0.8375, 0.6001], ["Ga", 0.0053, 0.0039, 0.5998], ["Ga", 0.1734, 0.3354, 0.5978], ["Ga", 0.3373, 0.667, 0.599], ["Ga", 0.3389, 0.169, 0.5986], ["Ga", 0.5034, 0.5038, 0.5985], ["Ga", 0.6672, 0.8357, 0.6008], ["Ga", 0.5016, 0.9989, 0.6002], ["Ga", 0.6692, 0.3372, 0.5979], ["Ga", 0.8375, 0.6727, 0.5984], ["Ga", 0.8356, 0.1702, 0.5995], ["N", 0.1709, 0.6702, 0.5862], ["N", 0.3376, 0.001, 0.5858], ["N", 0.1699, 0.1674, 0.5854], ["N", 0.337, 0.5016, 0.5848], ["N", 0.5036, 0.8353, 0.5856], ["N", 0.5025, 0.3366, 0.5851], ["N", 0.6694, 0.6715, 0.5857], ["N", 0.8363, 0.0025, 0.587], ["N", 0.6675, 0.1678, 0.586], ["N", 0.8384, 0.5048, 0.5858], ["N", 0.0045, 0.8378, 0.5856], ["N", 0.0044, 0.3369, 0.586], ["Ga", 0.1674, 0.6674, 0.5443], ["Ga", 0.3341, 0.9997, 0.5442], ["Ga", 0.1668, 0.1663, 0.5438], ["Ga", 0.334, 0.5005, 0.5435], ["Ga", 0.5009, 0.8339, 0.5442], ["Ga", 0.5, 0.3337, 0.5437], ["Ga", 0.6668, 0.6677, 0.544], ["Ga", 0.8336, 0.9999, 0.5446], ["Ga", 0.6663, 0.1661, 0.5442], ["Ga", 0.8343, 0.5008, 0.5439], ["Ga", 0.001, 0.8342, 0.544], ["Ga", 0.0004, 0.3338, 0.5441], ["N", 0.0, 0.5, 0.5303], ["N", 0.1667, 0.8333, 0.5303], ["N", 0.0, 0.0, 0.5303], ["N", 0.1667, 0.3333, 0.5303], ["N", 0.3333, 0.6667, 0.5303], ["N", 0.3333, 0.1667, 0.5303], ["N", 0.5, 0.5, 0.5303], ["N", 0.6667, 0.8333, 0.5303], ["N", 0.5, 0.0, 0.5303], ["N", 0.6667, 0.3333, 0.5303], ["N", 0.8333, 0.6667, 0.5303], ["N", 0.8333, 0.1667, 0.5303], ["Ga", 0.0, 0.5, 0.4885], ["Ga", 0.1667, 0.8333, 0.4885], ["Ga", 0.0, 0.0, 0.4885], ["Ga", 0.1667, 0.3333, 0.4885], ["Ga", 0.3333, 0.6667, 0.4885], ["Ga", 0.3333, 0.1667, 0.4885], ["Ga", 0.5, 0.5, 0.4885], ["Ga", 0.6667, 0.8333, 0.4885], ["Ga", 0.5, 0.0, 0.4885], ["Ga", 0.6667, 0.3333, 0.4885], ["Ga", 0.8333, 0.6667, 0.4885], ["Ga", 0.8333, 0.1667, 0.4885], ["N", 0.1667, 0.6667, 0.4749], ["N", 0.3333, 1.0, 0.4749], ["N", 0.1667, 0.1667, 0.4749], ["N", 0.3333, 0.5, 0.4749], ["N", 0.5, 0.8333, 0.4749], ["N", 0.5, 0.3333, 0.4749], ["N", 0.6667, 0.6667, 0.4749], ["N", 0.8333, 1.0, 0.4749], ["N", 0.6667, 0.1667, 0.4749], ["N", 0.8333, 0.5, 0.4749], ["N", 0.0, 0.8333, 0.4749], ["N", 1.0, 0.3333, 0.4749], ["Ga", 0.1667, 0.6667, 0.433], ["Ga", 0.3333, 1.0, 0.433], ["Ga", 0.1667, 0.1667, 0.433], ["Ga", 0.3333, 0.5, 0.433], ["Ga", 0.5, 0.8333, 0.433], ["Ga", 0.5, 0.3333, 0.433], ["Ga", 0.6667, 0.6667, 0.433], ["Ga", 0.8333, 1.0, 0.433], ["Ga", 0.6667, 0.1667, 0.433], ["Ga", 0.8333, 0.5, 0.433], ["Ga", 0.0, 0.8333, 0.433], ["Ga", 1.0, 0.3333, 0.433], ["N", 0.0, 0.5, 0.4194], ["N", 0.1667, 0.8333, 0.4194], ["N", 0.0, 0.0, 0.4194], ["N", 0.1667, 0.3333, 0.4194], ["N", 0.3333, 0.6667, 0.4194], ["N", 0.3333, 0.1667, 0.4194], ["N", 0.5, 0.5, 0.4194], ["N", 0.6667, 0.8333, 0.4194], ["N", 0.5, 0.0, 0.4194], ["N", 0.6667, 0.3333, 0.4194], ["N", 0.8333, 0.6667, 0.4194], ["N", 0.8333, 0.1667, 0.4194], ["Ga", 0.0, 0.5, 0.3775], ["Ga", 0.1667, 0.8333, 0.3775], ["Ga", 0.0, 0.0, 0.3775], ["Ga", 0.1667, 0.3333, 0.3775], ["Ga", 0.3333, 0.6667, 0.3775], ["Ga", 0.3333, 0.1667, 0.3775], ["Ga", 0.5, 0.5, 0.3775], ["Ga", 0.6667, 0.8333, 0.3775], ["Ga", 0.5, 0.0, 0.3775], ["Ga", 0.6667, 0.3333, 0.3775], ["Ga", 0.8333, 0.6667, 0.3775], ["Ga", 0.8333, 0.1667, 0.3775], ["N", 0.1667, 0.6667, 0.3639], ["N", 0.3333, 1.0, 0.3639], ["N", 0.1667, 0.1667, 0.3639], ["N", 0.3333, 0.5, 0.3639], ["N", 0.5, 0.8333, 0.3639], ["N", 0.5, 0.3333, 0.3639], ["N", 0.6667, 0.6667, 0.3639], ["N", 0.8333, 1.0, 0.3639], ["N", 0.6667, 0.1667, 0.3639], ["N", 0.8333, 0.5, 0.3639], ["N", 0.0, 0.8333, 0.3639], ["N", 1.0, 0.3333, 0.3639], ["H", 0.3333, 1.0, 0.3421], ["H", 0.1667, 0.1667, 0.3421], ["H", 0.3333, 0.5, 0.3421], ["H", 0.5, 0.8333, 0.3421], ["H", 0.6667, 0.6667, 0.3421], ["H", 0.6667, 0.1667, 0.3421], ["H", 0.8333, 0.5, 0.3421], ["H", 0.0, 0.8333, 0.3421], ["H", 1.0, 0.3333, 0.3421], ["Ga", 0.0036, 0.5001, 0.0001], ["Ga", 0.1657, 0.8312, 0.0], ["Ga", 0.0016, 0.0016, 0.9984], ["Ga", 0.1695, 0.3319, 0.0014], ["Ga", 0.3344, 0.6689, 0.0015], ["Ga", 0.3317, 0.1593, 0.9987], ["Ga", 0.5008, 0.5018, 0.0003], ["Ga", 0.6703, 0.8306, 0.9972], ["Ga", 0.4986, 0.9946, 0.9995], ["Ga", 0.6677, 0.3323, 0.0072], ["Ga", 0.8308, 0.6625, 0.0004], ["Ga", 0.8341, 0.1657, 0.998], ["N", 0.1655, 0.6663, 0.0145], ["N", 0.3339, 0.9965, 0.0138], ["N", 0.1691, 0.1641, 0.0138], ["N", 0.3346, 0.4997, 0.0147], ["N", 0.5064, 0.8337, 0.0135], ["N", 0.4981, 0.3306, 0.0127], ["N", 0.6673, 0.6656, 0.0141], ["N", 0.8339, 0.0004, 0.0124], ["N", 0.6664, 0.1638, 0.0133], ["N", 0.8352, 0.4981, 0.0148], ["N", 0.9978, 0.8324, 0.0128], ["N", 0.9998, 0.3309, 0.0131], ["Ga", 0.1667, 0.667, 0.0557], ["Ga", 0.3334, 0.9994, 0.0552], ["Ga", 0.1666, 0.1657, 0.0552], ["Ga", 0.3334, 0.5001, 0.0558], ["Ga", 0.5017, 0.8333, 0.0551], ["Ga", 0.4976, 0.3329, 0.0558], ["Ga", 0.6668, 0.6675, 0.0553], ["Ga", 0.8333, 0.9996, 0.0544], ["Ga", 0.6668, 0.1642, 0.0559], ["Ga", 0.8354, 0.5016, 0.0565], ["Ga", 0.0001, 0.834, 0.0549], ["Ga", 0.9997, 0.3327, 0.0551], ["N", 0.0, 0.5, 0.0692], ["N", 0.1667, 0.8333, 0.0692], ["N", 0.0, 0.0, 0.0692], ["N", 0.1667, 0.3333, 0.0692], ["N", 0.3333, 0.6667, 0.0692], ["N", 0.3333, 0.1667, 0.0692], ["N", 0.5, 0.5, 0.0692], ["N", 0.6667, 0.8333, 0.0692], ["N", 0.5, 0.0, 0.0692], ["N", 0.6667, 0.3333, 0.0692], ["N", 0.8333, 0.6667, 0.0692], ["N", 0.8333, 0.1667, 0.0692], ["Ga", 0.0, 0.5, 0.111], ["Ga", 0.1667, 0.8333, 0.111], ["Ga", 0.0, 0.0, 0.111], ["Ga", 0.1667, 0.3333, 0.111], ["Ga", 0.3333, 0.6667, 0.111], ["Ga", 0.3333, 0.1667, 0.111], ["Ga", 0.5, 0.5, 0.111], ["Ga", 0.6667, 0.8333, 0.111], ["Ga", 0.5, 0.0, 0.111], ["Ga", 0.6667, 0.3333, 0.111], ["Ga", 0.8333, 0.6667, 0.111], ["Ga", 0.8333, 0.1667, 0.111], ["N", 0.1667, 0.6667, 0.1247], ["N", 0.3333, 1.0, 0.1247], ["N", 0.1667, 0.1667, 0.1247], ["N", 0.3333, 0.5, 0.1247], ["N", 0.5, 0.8333, 0.1247], ["N", 0.5, 0.3333, 0.1247], ["N", 0.6667, 0.6667, 0.1247], ["N", 0.8333, 1.0, 0.1247], ["N", 0.6667, 0.1667, 0.1247], ["N", 0.8333, 0.5, 0.1247], ["N", 0.0, 0.8333, 0.1247], ["N", 1.0, 0.3333, 0.1247], ["Ga", 0.1667, 0.6667, 0.1665], ["Ga", 0.3333, 1.0, 0.1665], ["Ga", 0.1667, 0.1667, 0.1665], ["Ga", 0.3333, 0.5, 0.1665], ["Ga", 0.5, 0.8333, 0.1665], ["Ga", 0.5, 0.3333, 0.1665], ["Ga", 0.6667, 0.6667, 0.1665], ["Ga", 0.8333, 1.0, 0.1665], ["Ga", 0.6667, 0.1667, 0.1665], ["Ga", 0.8333, 0.5, 0.1665], ["Ga", 0.0, 0.8333, 0.1665], ["Ga", 1.0, 0.3333, 0.1665], ["N", 0.0, 0.5, 0.1802], ["N", 0.1667, 0.8333, 0.1802], ["N", 0.0, 0.0, 0.1802], ["N", 0.1667, 0.3333, 0.1802], ["N", 0.3333, 0.6667, 0.1802], ["N", 0.3333, 0.1667, 0.1802], ["N", 0.5, 0.5, 0.1802], ["N", 0.6667, 0.8333, 0.1802], ["N", 0.5, 0.0, 0.1802], ["N", 0.6667, 0.3333, 0.1802], ["N", 0.8333, 0.6667, 0.1802], ["N", 0.8333, 0.1667, 0.1802], ["Ga", 0.0, 0.5, 0.222], ["Ga", 0.1667, 0.8333, 0.222], ["Ga", 0.0, 0.0, 0.222], ["Ga", 0.1667, 0.3333, 0.222], ["Ga", 0.3333, 0.6667, 0.222], ["Ga", 0.3333, 0.1667, 0.222], ["Ga", 0.5, 0.5, 0.222], ["Ga", 0.6667, 0.8333, 0.222], ["Ga", 0.5, 0.0, 0.222], ["Ga", 0.6667, 0.3333, 0.222], ["Ga", 0.8333, 0.6667, 0.222], ["Ga", 0.8333, 0.1667, 0.222], ["N", 0.1667, 0.6667, 0.2357], ["N", 0.3333, 1.0, 0.2357], ["N", 0.1667, 0.1667, 0.2357], ["N", 0.3333, 0.5, 0.2357], ["N", 0.5, 0.8333, 0.2357], ["N", 0.5, 0.3333, 0.2357], ["N", 0.6667, 0.6667, 0.2357], ["N", 0.8333, 1.0, 0.2357], ["N", 0.6667, 0.1667, 0.2357], ["N", 0.8333, 0.5, 0.2357], ["N", 0.0, 0.8333, 0.2357], ["N", 1.0, 0.3333, 0.2357], ["H", 0.3333, 1.0, 0.2575], ["H", 0.1667, 0.1667, 0.2575], ["H", 0.3333, 0.5, 0.2575], ["H", 0.5, 0.8333, 0.2575], ["H", 0.6667, 0.6667, 0.2575], ["H", 0.6667, 0.1667, 0.2575], ["H", 0.8333, 0.5, 0.2575], ["H", 0.0, 0.8333, 0.2575], ["H", 1.0, 0.3333, 0.2575], ["O", 0.7319, 0.6838, 0.689], ["Zr", 0.4686, 0.8146, 0.6655], ["O", 0.1572, 0.4878, 0.9169], ["O", 0.2151, 0.0428, 0.9093], ["O", 0.1416, 0.978, 0.8031], ["O", 0.455, 0.6327, 0.6901], ["O", 0.8887, 0.4806, 0.9116], ["O", 0.6717, 0.3458, 0.6373], ["O", 0.6927, 0.5961, 0.7415], ["O", 0.9343, 0.2515, 0.6951], ["O", 0.191, 0.0157, 0.7475], ["O", 0.3071, 0.3556, 0.9108], ["O", 0.8563, 0.53, 0.6838], ["Zr", 0.3348, 0.5234, 0.9401], ["O", 0.5991, 0.9178, 0.787], ["Zr", 0.1691, 0.3674, 0.8821], ["O", 0.7651, 0.128, 0.7523], ["O", 0.5179, 0.9899, 0.6401], ["Zr", 0.6838, 0.5043, 0.6618], ["O", 0.4884, 0.6966, 0.7444], ["O", 0.459, 0.8984, 0.9057], ["Zr", 0.9581, 0.3473, 0.9303], ["O", 0.0186, 0.9822, 0.8588], ["O", 0.494, 0.9894, 0.9603], ["Zr", 0.3554, 0.1428, 0.7783], ["Zr", 0.1363, 0.8917, 0.8726], ["Zr", 0.0733, 0.6801, 0.6685], ["O", 0.0059, 0.3841, 0.8633], ["O", 0.5154, 0.3887, 0.6876], ["O", 0.5325, 0.1528, 0.918], ["O", 0.8138, 0.8862, 0.7551], ["Zr", 0.5063, 0.047, 0.8416], ["Zn", 0.2405, 0.2949, 0.7269], ["O", 0.3208, 0.0318, 0.6964], ["Zn", 0.1037, 0.5811, 0.8608], ["O", 0.3628, 0.6652, 0.6374], ["O", 0.5044, 0.12, 0.7469], ["Zr", 0.5696, 0.7701, 0.8158], ["O", 0.6914, 0.0431, 0.8534], ["Zr", 0.3539, 0.4389, 0.6683], ["O", 0.8173, 0.1749, 0.9585], ["Zr", 0.9868, 0.6678, 0.934], ["O", 0.0504, 0.8438, 0.6873], ["Zr", 0.4621, 0.7508, 0.8808], ["O", 0.936, 0.1354, 0.8326], ["O", 0.7962, 0.4024, 0.7473], ["Zr", 0.1107, 0.1269, 0.8238], ["Zr", 0.6461, 0.0441, 0.9276], ["O", 0.3185, 0.1334, 0.9595], ["Zr", 0.2942, 0.6146, 0.7207], ["O", 0.0162, 0.1071, 0.7822], ["Zr", 0.1861, 0.1783, 0.9339], ["O", 0.5014, 0.5725, 0.8016], ["O", 0.2905, 0.2542, 0.7986], ["Zr", 0.0073, 0.9216, 0.7696], ["O", 0.7841, 0.2199, 0.9062], ["O", 0.8293, 0.6812, 0.6379], ["O", 0.6295, 0.763, 0.8586], ["O", 0.6949, 0.8232, 0.9583], ["Zn", 0.6623, 0.1774, 0.6527], ["O", 0.7532, 0.9547, 0.9043], ["O", 0.3287, 0.0087, 0.8582], ["O", 0.5109, 0.501, 0.6381], ["Zr", 0.1908, 0.0451, 0.6651], ["Zr", 0.6688, 0.6338, 0.9321], ["O", 0.0331, 0.211, 0.91], ["Zn", 0.8301, 0.2527, 0.8471], ["O", 0.8424, 0.1978, 0.6386], ["O", 0.4474, 0.8292, 0.839], ["O", 0.183, 0.3372, 0.6376], ["O", 0.7827, 0.8836, 0.8156], ["O", 0.5024, 0.6507, 0.9131], ["Zr", 0.7579, 0.1019, 0.7107], ["O", 0.9961, 0.755, 0.7484], ["O", 0.3292, 0.6651, 0.9632], ["Zr", 0.8165, 0.0593, 0.7913], ["O", 0.283, 0.77, 0.6846], ["Zr", 0.6734, 0.3255, 0.8975], ["O", 0.6726, 0.8427, 0.6414], ["O", 0.5044, 0.5151, 0.961], ["O", 0.634, 0.4767, 0.9073], ["O", 0.1591, 0.8264, 0.9606], ["Zr", 0.4781, 0.2099, 0.7104], ["Zn", 0.5037, 0.8926, 0.7512], ["Zr", 0.8341, 0.8529, 0.6633], ["O", 0.5729, 0.9075, 0.7067], ["O", 0.2309, 0.229, 0.6876], ["O", 0.0174, 0.032, 0.9591], ["Zn", 0.865, 0.93, 0.934], ["O", 0.3064, 0.7933, 0.7445], ["Zn", 0.5431, 0.4815, 0.7676], ["O", 0.4754, 0.0842, 0.802], ["Zr", 0.1896, 0.851, 0.7234], ["O", 0.9912, 0.501, 0.9611], ["O", 0.8805, 0.7646, 0.916], ["Zr", 0.8616, 0.5745, 0.7267], ["Zr", 0.3221, 0.9665, 0.9325], ["O", 0.197, 0.4761, 0.6839], ["O", 0.0761, 0.6326, 0.7135], ["O", 0.1609, 0.7891, 0.9081], ["Zr", 0.813, 0.9597, 0.8617], ["O", 0.3306, 0.1549, 0.6374], ["O", 0.241, 0.3022, 0.8486], ["Zr", 0.6739, 0.2475, 0.7743], ["O", 0.819, 0.9529, 0.6975], ["O", 0.189, 0.3369, 0.9622], ["Zn", 0.3776, 0.4194, 0.8224], ["O", 0.2268, 0.4427, 0.7407], ["O", 0.0105, 0.9999, 0.6405], ["Zr", 0.026, 0.3449, 0.66], ["O", 0.071, 0.7204, 0.8518], ["O", 0.288, 0.5817, 0.8676], ["O", 0.0224, 0.5136, 0.6399], ["O", 0.5633, 0.3357, 0.7858], ["O", 0.7845, 0.2216, 0.8051], ["O", 0.8148, 0.6262, 0.9619], ["O", 0.3998, 0.2887, 0.7423], ["Zr", 0.67, 0.7594, 0.7247], ["O", 0.1627, 0.8413, 0.6393], ["O", 0.6426, 0.2563, 0.8572], ["O", 0.6433, 0.1915, 0.6939]]}, "structure_after_r2scan": {"lattice_angstrom": [[9.567, 5.524, 0.0], [-9.567, 5.524, 0.0], [0.0, 0.0, 46.8]], "sites_fractional": [["Ga", 0.0027, 0.5039, 0.5982], ["Ga", 0.1695, 0.8336, 0.5995], ["Ga", 0.0049, 0.0043, 0.6002], ["Ga", 0.1688, 0.335, 0.5971], ["Ga", 0.3375, 0.666, 0.5992], ["Ga", 0.3368, 0.1668, 0.5984], ["Ga", 0.502, 0.5012, 0.5992], ["Ga", 0.6688, 0.8349, 0.6023], ["Ga", 0.5005, 0.9989, 0.5993], ["Ga", 0.6682, 0.3358, 0.5976], ["Ga", 0.8369, 0.6737, 0.5983], ["Ga", 0.8335, 0.1688, 0.5992], ["N", 0.1716, 0.6678, 0.5855], ["N", 0.3357, 0.9995, 0.5855], ["N", 0.169, 0.1677, 0.5855], ["N", 0.3364, 0.5003, 0.585], ["N", 0.5044, 0.8343, 0.5862], ["N", 0.5012, 0.3351, 0.5851], ["N", 0.6669, 0.67, 0.586], ["N", 0.8356, 0.0015, 0.5872], ["N", 0.6664, 0.1671, 0.5855], ["N", 0.8361, 0.505, 0.5855], ["N", 0.0044, 0.8385, 0.5857], ["N", 0.0006, 0.3352, 0.5852], ["Ga", 0.1679, 0.6674, 0.544], ["Ga", 0.3338, 0.9996, 0.5441], ["Ga", 0.1666, 0.1662, 0.5439], ["Ga", 0.3342, 0.5004, 0.5437], ["Ga", 0.5011, 0.8335, 0.5445], ["Ga", 0.4998, 0.3338, 0.5438], ["Ga", 0.6663, 0.6676, 0.5444], ["Ga", 0.8333, 0.9995, 0.5449], ["Ga", 0.6664, 0.1663, 0.5439], ["Ga", 0.8339, 0.501, 0.5438], ["Ga", 0.0008, 0.8343, 0.5442], ["Ga", 0.9998, 0.3335, 0.5437], ["N", 0.0, 0.5, 0.5303], ["N", 0.1667, 0.8333, 0.5303], ["N", 0.0, 0.0, 0.5303], ["N", 0.1667, 0.3333, 0.5303], ["N", 0.3333, 0.6667, 0.5303], ["N", 0.3333, 0.1667, 0.5303], ["N", 0.5, 0.5, 0.5303], ["N", 0.6667, 0.8333, 0.5303], ["N", 0.5, 0.0, 0.5303], ["N", 0.6667, 0.3333, 0.5303], ["N", 0.8333, 0.6667, 0.5303], ["N", 0.8333, 0.1667, 0.5303], ["Ga", 0.0, 0.5, 0.4885], ["Ga", 0.1667, 0.8333, 0.4885], ["Ga", 0.0, 0.0, 0.4885], ["Ga", 0.1667, 0.3333, 0.4885], ["Ga", 0.3333, 0.6667, 0.4885], ["Ga", 0.3333, 0.1667, 0.4885], ["Ga", 0.5, 0.5, 0.4885], ["Ga", 0.6667, 0.8333, 0.4885], ["Ga", 0.5, 0.0, 0.4885], ["Ga", 0.6667, 0.3333, 0.4885], ["Ga", 0.8333, 0.6667, 0.4885], ["Ga", 0.8333, 0.1667, 0.4885], ["N", 0.1667, 0.6667, 0.4749], ["N", 0.3333, 1.0, 0.4749], ["N", 0.1667, 0.1667, 0.4749], ["N", 0.3333, 0.5, 0.4749], ["N", 0.5, 0.8333, 0.4749], ["N", 0.5, 0.3333, 0.4749], ["N", 0.6667, 0.6667, 0.4749], ["N", 0.8333, 1.0, 0.4749], ["N", 0.6667, 0.1667, 0.4749], ["N", 0.8333, 0.5, 0.4749], ["N", 0.0, 0.8333, 0.4749], ["N", 1.0, 0.3333, 0.4749], ["Ga", 0.1667, 0.6667, 0.433], ["Ga", 0.3333, 1.0, 0.433], ["Ga", 0.1667, 0.1667, 0.433], ["Ga", 0.3333, 0.5, 0.433], ["Ga", 0.5, 0.8333, 0.433], ["Ga", 0.5, 0.3333, 0.433], ["Ga", 0.6667, 0.6667, 0.433], ["Ga", 0.8333, 1.0, 0.433], ["Ga", 0.6667, 0.1667, 0.433], ["Ga", 0.8333, 0.5, 0.433], ["Ga", 0.0, 0.8333, 0.433], ["Ga", 1.0, 0.3333, 0.433], ["N", 0.0, 0.5, 0.4194], ["N", 0.1667, 0.8333, 0.4194], ["N", 0.0, 0.0, 0.4194], ["N", 0.1667, 0.3333, 0.4194], ["N", 0.3333, 0.6667, 0.4194], ["N", 0.3333, 0.1667, 0.4194], ["N", 0.5, 0.5, 0.4194], ["N", 0.6667, 0.8333, 0.4194], ["N", 0.5, 0.0, 0.4194], ["N", 0.6667, 0.3333, 0.4194], ["N", 0.8333, 0.6667, 0.4194], ["N", 0.8333, 0.1667, 0.4194], ["Ga", 0.0, 0.5, 0.3775], ["Ga", 0.1667, 0.8333, 0.3775], ["Ga", 0.0, 0.0, 0.3775], ["Ga", 0.1667, 0.3333, 0.3775], ["Ga", 0.3333, 0.6667, 0.3775], ["Ga", 0.3333, 0.1667, 0.3775], ["Ga", 0.5, 0.5, 0.3775], ["Ga", 0.6667, 0.8333, 0.3775], ["Ga", 0.5, 0.0, 0.3775], ["Ga", 0.6667, 0.3333, 0.3775], ["Ga", 0.8333, 0.6667, 0.3775], ["Ga", 0.8333, 0.1667, 0.3775], ["N", 0.1667, 0.6667, 0.3639], ["N", 0.3333, 1.0, 0.3639], ["N", 0.1667, 0.1667, 0.3639], ["N", 0.3333, 0.5, 0.3639], ["N", 0.5, 0.8333, 0.3639], ["N", 0.5, 0.3333, 0.3639], ["N", 0.6667, 0.6667, 0.3639], ["N", 0.8333, 1.0, 0.3639], ["N", 0.6667, 0.1667, 0.3639], ["N", 0.8333, 0.5, 0.3639], ["N", 0.0, 0.8333, 0.3639], ["N", 1.0, 0.3333, 0.3639], ["H", 0.3333, 1.0, 0.3421], ["H", 0.1667, 0.1667, 0.3421], ["H", 0.3333, 0.5, 0.3421], ["H", 0.5, 0.8333, 0.3421], ["H", 0.6667, 0.6667, 0.3421], ["H", 0.6667, 0.1667, 0.3421], ["H", 0.8333, 0.5, 0.3421], ["H", 0.0, 0.8333, 0.3421], ["H", 1.0, 0.3333, 0.3421], ["Ga", 0.0004, 0.4996, 0.0], ["Ga", 0.162, 0.8302, 0.0002], ["Ga", 0.9979, 0.0011, 0.9989], ["Ga", 0.1674, 0.3312, 0.002], ["Ga", 0.3312, 0.668, 0.0016], ["Ga", 0.3279, 0.1585, 0.9987], ["Ga", 0.4979, 0.5018, 0.0003], ["Ga", 0.667, 0.8307, 0.9976], ["Ga", 0.4945, 0.9942, 0.9998], ["Ga", 0.6655, 0.3326, 0.0067], ["Ga", 0.8272, 0.6622, 0.0007], ["Ga", 0.8302, 0.1652, 0.998], ["N", 0.1625, 0.6655, 0.0147], ["N", 0.3303, 0.9959, 0.014], ["N", 0.166, 0.163, 0.0142], ["N", 0.3324, 0.4997, 0.015], ["N", 0.5029, 0.8333, 0.0136], ["N", 0.4955, 0.3303, 0.0126], ["N", 0.6643, 0.6656, 0.0142], ["N", 0.8308, 0.0005, 0.0127], ["N", 0.6632, 0.1637, 0.0134], ["N", 0.8327, 0.4982, 0.0149], ["N", 0.9947, 0.8321, 0.013], ["N", 0.9971, 0.3303, 0.013], ["Ga", 0.1663, 0.6669, 0.0557], ["Ga", 0.3328, 0.9993, 0.0552], ["Ga", 0.1662, 0.1655, 0.0554], ["Ga", 0.3333, 0.5003, 0.0559], ["Ga", 0.5013, 0.8333, 0.055], ["Ga", 0.4973, 0.3329, 0.0556], ["Ga", 0.6664, 0.6675, 0.0553], ["Ga", 0.8329, 0.9997, 0.0545], ["Ga", 0.6665, 0.1643, 0.0557], ["Ga", 0.8351, 0.5016, 0.0564], ["Ga", 0.9996, 0.8339, 0.0549], ["Ga", 0.9993, 0.3327, 0.055], ["N", 0.0, 0.5, 0.0692], ["N", 0.1667, 0.8333, 0.0692], ["N", 0.0, 0.0, 0.0692], ["N", 0.1667, 0.3333, 0.0692], ["N", 0.3333, 0.6667, 0.0692], ["N", 0.3333, 0.1667, 0.0692], ["N", 0.5, 0.5, 0.0692], ["N", 0.6667, 0.8333, 0.0692], ["N", 0.5, 0.0, 0.0692], ["N", 0.6667, 0.3333, 0.0692], ["N", 0.8333, 0.6667, 0.0692], ["N", 0.8333, 0.1667, 0.0692], ["Ga", 0.0, 0.5, 0.111], ["Ga", 0.1667, 0.8333, 0.111], ["Ga", 0.0, 0.0, 0.111], ["Ga", 0.1667, 0.3333, 0.111], ["Ga", 0.3333, 0.6667, 0.111], ["Ga", 0.3333, 0.1667, 0.111], ["Ga", 0.5, 0.5, 0.111], ["Ga", 0.6667, 0.8333, 0.111], ["Ga", 0.5, 0.0, 0.111], ["Ga", 0.6667, 0.3333, 0.111], ["Ga", 0.8333, 0.6667, 0.111], ["Ga", 0.8333, 0.1667, 0.111], ["N", 0.1667, 0.6667, 0.1247], ["N", 0.3333, 1.0, 0.1247], ["N", 0.1667, 0.1667, 0.1247], ["N", 0.3333, 0.5, 0.1247], ["N", 0.5, 0.8333, 0.1247], ["N", 0.5, 0.3333, 0.1247], ["N", 0.6667, 0.6667, 0.1247], ["N", 0.8333, 1.0, 0.1247], ["N", 0.6667, 0.1667, 0.1247], ["N", 0.8333, 0.5, 0.1247], ["N", 0.0, 0.8333, 0.1247], ["N", 1.0, 0.3333, 0.1247], ["Ga", 0.1667, 0.6667, 0.1665], ["Ga", 0.3333, 1.0, 0.1665], ["Ga", 0.1667, 0.1667, 0.1665], ["Ga", 0.3333, 0.5, 0.1665], ["Ga", 0.5, 0.8333, 0.1665], ["Ga", 0.5, 0.3333, 0.1665], ["Ga", 0.6667, 0.6667, 0.1665], ["Ga", 0.8333, 1.0, 0.1665], ["Ga", 0.6667, 0.1667, 0.1665], ["Ga", 0.8333, 0.5, 0.1665], ["Ga", 0.0, 0.8333, 0.1665], ["Ga", 1.0, 0.3333, 0.1665], ["N", 0.0, 0.5, 0.1802], ["N", 0.1667, 0.8333, 0.1802], ["N", 0.0, 0.0, 0.1802], ["N", 0.1667, 0.3333, 0.1802], ["N", 0.3333, 0.6667, 0.1802], ["N", 0.3333, 0.1667, 0.1802], ["N", 0.5, 0.5, 0.1802], ["N", 0.6667, 0.8333, 0.1802], ["N", 0.5, 0.0, 0.1802], ["N", 0.6667, 0.3333, 0.1802], ["N", 0.8333, 0.6667, 0.1802], ["N", 0.8333, 0.1667, 0.1802], ["Ga", 0.0, 0.5, 0.222], ["Ga", 0.1667, 0.8333, 0.222], ["Ga", 0.0, 0.0, 0.222], ["Ga", 0.1667, 0.3333, 0.222], ["Ga", 0.3333, 0.6667, 0.222], ["Ga", 0.3333, 0.1667, 0.222], ["Ga", 0.5, 0.5, 0.222], ["Ga", 0.6667, 0.8333, 0.222], ["Ga", 0.5, 0.0, 0.222], ["Ga", 0.6667, 0.3333, 0.222], ["Ga", 0.8333, 0.6667, 0.222], ["Ga", 0.8333, 0.1667, 0.222], ["N", 0.1667, 0.6667, 0.2357], ["N", 0.3333, 1.0, 0.2357], ["N", 0.1667, 0.1667, 0.2357], ["N", 0.3333, 0.5, 0.2357], ["N", 0.5, 0.8333, 0.2357], ["N", 0.5, 0.3333, 0.2357], ["N", 0.6667, 0.6667, 0.2357], ["N", 0.8333, 1.0, 0.2357], ["N", 0.6667, 0.1667, 0.2357], ["N", 0.8333, 0.5, 0.2357], ["N", 0.0, 0.8333, 0.2357], ["N", 1.0, 0.3333, 0.2357], ["H", 0.3333, 1.0, 0.2575], ["H", 0.1667, 0.1667, 0.2575], ["H", 0.3333, 0.5, 0.2575], ["H", 0.5, 0.8333, 0.2575], ["H", 0.6667, 0.6667, 0.2575], ["H", 0.6667, 0.1667, 0.2575], ["H", 0.8333, 0.5, 0.2575], ["H", 0.0, 0.8333, 0.2575], ["H", 1.0, 0.3333, 0.2575], ["O", 0.7403, 0.6845, 0.6919], ["Zr", 0.4795, 0.8291, 0.6653], ["O", 0.1438, 0.4832, 0.9182], ["O", 0.1966, 0.0345, 0.9102], ["O", 0.0693, 0.9387, 0.8077], ["O", 0.4453, 0.6398, 0.6917], ["O", 0.8739, 0.4799, 0.9121], ["O", 0.6673, 0.3406, 0.6369], ["O", 0.6741, 0.6099, 0.7438], ["O", 0.9454, 0.2496, 0.6964], ["O", 0.1759, 0.0168, 0.7521], ["O", 0.2927, 0.351, 0.9106], ["O", 0.8662, 0.5369, 0.681], ["Zr", 0.3239, 0.5186, 0.9403], ["O", 0.5829, 0.9326, 0.7911], ["Zr", 0.1514, 0.3618, 0.8829], ["O", 0.7632, 0.1424, 0.7536], ["O", 0.5166, 0.9919, 0.639], ["Zr", 0.6867, 0.5032, 0.6604], ["O", 0.4776, 0.734, 0.7446], ["O", 0.4425, 0.897, 0.9064], ["Zr", 0.9418, 0.3448, 0.93], ["O", 0.9948, 0.982, 0.8621], ["O", 0.4827, 0.9864, 0.9609], ["Zr", 0.3559, 0.1566, 0.777], ["Zr", 0.1064, 0.8823, 0.8741], ["Zr", 0.0884, 0.6743, 0.6681], ["O", 0.9806, 0.3747, 0.8675], ["O", 0.5688, 0.4027, 0.6932], ["O", 0.5151, 0.1504, 0.9188], ["O", 0.7856, 0.8994, 0.7566], ["Zr", 0.4803, 0.0416, 0.8425], ["Zn", 0.2595, 0.328, 0.7257], ["O", 0.3139, 0.0557, 0.6981], ["Zn", 0.0764, 0.5732, 0.8653], ["O", 0.3693, 0.6564, 0.638], ["O", 0.5086, 0.123, 0.7489], ["Zr", 0.551, 0.7728, 0.8174], ["O", 0.6699, 0.0397, 0.8532], ["Zr", 0.3426, 0.4794, 0.6643], ["O", 0.8066, 0.1738, 0.9587], ["Zr", 0.9744, 0.665, 0.9346], ["O", 0.0525, 0.8662, 0.6844], ["Zr", 0.4392, 0.7455, 0.8817], ["O", 0.9177, 0.1347, 0.8343], ["O", 0.7734, 0.4153, 0.7438], ["Zr", 0.0855, 0.1151, 0.8251], ["Zr", 0.631, 0.042, 0.9281], ["O", 0.3063, 0.1288, 0.9599], ["Zr", 0.2829, 0.6414, 0.7211], ["O", 0.9993, 0.1095, 0.7837], ["Zr", 0.1749, 0.1748, 0.9344], ["O", 0.4806, 0.5713, 0.8038], ["O", 0.2699, 0.2389, 0.8001], ["Zr", 0.9787, 0.922, 0.7709], ["O", 0.7645, 0.2175, 0.9067], ["O", 0.8237, 0.686, 0.6375], ["O", 0.6082, 0.7613, 0.8594], ["O", 0.6872, 0.8244, 0.9587], ["Zn", 0.6596, 0.175, 0.6534], ["O", 0.736, 0.9523, 0.9053], ["O", 0.2979, 0.9954, 0.8583], ["O", 0.5028, 0.4928, 0.6393], ["Zr", 0.1953, 0.0807, 0.6666], ["Zr", 0.6598, 0.639, 0.9323], ["O", 0.0183, 0.2073, 0.9118], ["Zn", 0.8089, 0.2496, 0.8485], ["O", 0.8375, 0.198, 0.6382], ["O", 0.4241, 0.8243, 0.8405], ["O", 0.1686, 0.3455, 0.6368], ["O", 0.7629, 0.8842, 0.8165], ["O", 0.4887, 0.6498, 0.9135], ["Zr", 0.7706, 0.1032, 0.7123], ["O", 0.9656, 0.7716, 0.743], ["O", 0.3196, 0.6608, 0.9635], ["Zr", 0.7999, 0.0655, 0.7931], ["O", 0.2976, 0.7885, 0.6845], ["Zr", 0.6543, 0.3233, 0.8981], ["O", 0.6795, 0.8444, 0.6427], ["O", 0.4978, 0.5174, 0.9613], ["O", 0.6214, 0.4776, 0.9087], ["O", 0.1483, 0.8219, 0.9611], ["Zr", 0.4951, 0.2171, 0.7119], ["Zn", 0.4746, 0.9116, 0.7583], ["Zr", 0.8486, 0.8546, 0.6654], ["O", 0.5928, 0.9133, 0.7014], ["O", 0.2475, 0.2753, 0.6851], ["O", 0.0074, 0.0316, 0.9599], ["Zn", 0.8563, 0.935, 0.9342], ["O", 0.2891, 0.8159, 0.7444], ["Zn", 0.558, 0.5065, 0.7738], ["O", 0.4503, 0.0826, 0.8032], ["Zr", 0.1674, 0.87, 0.7228], ["O", 0.9784, 0.4973, 0.9614], ["O", 0.8717, 0.7675, 0.9163], ["Zr", 0.8363, 0.5888, 0.722], ["Zr", 0.3084, 0.9614, 0.9324], ["O", 0.173, 0.5126, 0.6804], ["O", 0.0733, 0.6542, 0.714], ["O", 0.1471, 0.7832, 0.9085], ["Zr", 0.7926, 0.9576, 0.8627], ["O", 0.3296, 0.1559, 0.6373], ["O", 0.2183, 0.2956, 0.8491], ["Zr", 0.6812, 0.2683, 0.7736], ["O", 0.8348, 0.956, 0.6994], ["O", 0.1898, 0.3342, 0.9632], ["Zn", 0.3513, 0.4105, 0.8223], ["O", 0.2221, 0.4631, 0.7381], ["O", 0.0138, 0.0119, 0.6407], ["Zr", 0.0123, 0.345, 0.6601], ["O", 0.0336, 0.7053, 0.8551], ["O", 0.2659, 0.5755, 0.8689], ["O", 0.0146, 0.5114, 0.6379], ["O", 0.557, 0.343, 0.7862], ["O", 0.7813, 0.2393, 0.8058], ["O", 0.8049, 0.6262, 0.9623], ["O", 0.3927, 0.2827, 0.7406], ["Zr", 0.6561, 0.7699, 0.7254], ["O", 0.1628, 0.8211, 0.638], ["O", 0.6176, 0.2493, 0.8583], ["O", 0.6498, 0.1813, 0.6944]]}, "definitions": "The barrier for holes is the channel's valence edge less the insulator's, and that for electrons is the insulator's conduction edge less the channel's. By our own rule, the glass's valence edge passes over one filled level for every 20 anions, which in oxides usually puts it 0.2 to 0.7 eV under the highest, and with nitrogen can put it further. Its conduction edge passes over up to as many empty levels that are spread over fewer than ten atoms.", "run_times": ["r²SCAN and HSE06 on the channel's crystal (4 atoms): 11 s on 16 vCPUs (Intel Xeon).", "melt, quench and vibrations of the glass with PET-MAD, 6 runs (98 atoms): 1,277 to 1,939 s each on 4 vCPUs (AMD EPYC).", "r²SCAN relaxation of the glass in the DFT code, 6 runs (98 atoms): 162 to 649 s each on 16 vCPUs (Intel Xeon).", "levels of the glass in the DFT code, once with HSE06 and twice with dielectric-dependent PBE0, 6 runs (98 atoms): 333 to 477 s each on 16 vCPUs (Intel Xeon).", "melt and quench of the insulator on the channel with PET-MAD, 10 runs (289 atoms): 684 to 1,888 s each on 16 vCPUs (AMD EPYC, Intel Xeon).", "r²SCAN relaxation of the stack in the DFT code, 10 runs (379 atoms): 549 to 1,108 s each on 16 vCPUs (Intel Xeon)."]}